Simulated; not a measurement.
{"formula": "Ba6NpO8", "space_group": "Fm-3m", "property": "band gap", "method": {"name": "HSE06, without phonons or spin–orbit coupling", "program": "dft", "known_error": "We have no test on such magnets, and in our tests on four magnetic dioxides of actinides HSE06 missed the measured gap by 0.3 eV on average."}, "notes": ["Whether the gap is direct is judged in the zone of the magnetic cell, which is twice as large as the crystal's primitive cell and folds its bands.", "HSE06 with spin–orbit coupling isn't set up here for magnets.", "Spin–orbit coupling, which is left out, splits a partly filled f shell, and may change this gap markedly.", "The remaining notes are on the crystal's structure and ground state.", "A partly filled 5f shell has several states in r²SCAN, and a calculation can end in one that is up to 0.1 eV per atom above the lowest, with another gap and another ranking of the magnetic orders.", "The ground state's moments on neptunium are the spins alone, without the orbital moments that spin–orbit coupling brings. The real moments on neptunium, and their order, may be quite different, or they may vanish.", "r²SCAN puts the filled 5f levels of neptunium too high and the empty ones too low, so the real gap may be much wider than r²SCAN's, as it was by 1.5 to 2 eV in our tests of three dioxides.", "r²SCAN can choose the wrong magnetic order, or give one to a crystal that really has none."], "caution": "Some of these results are doubtful; see the notes after them.", "values": {"band_gap_eV": 2.54, "gap_type": "direct", "least_direct_gap_eV": 2.54, "band_gap_with_spin_orbit_eV": null}, "structure": {"cell": {"a": 10.91}, "sites": [["Ba", "24d", 0, 0.25, 0.25], ["Np", "4a", 0, 0, 0], ["O", "8c", 0.25, 0.25, 0.25], ["O", "24e", 0.208, 0, 0]], "relaxed_in": "r²SCAN", "starting_structure": "a calculated one from the Alexandria database"}, "ground_state": {"method": "r²SCAN", "program": "dft", "energy_above_hull_meV_per_atom": 26, "band_gap_eV": 1.02, "magnetic_order": "antiferromagnetic", "kind_of_order_is_decided_in_this_method": false}, "notes_on_the_results": {"notes": ["HSE06's state is the lower of two that were found with the d or f orbitals filled differently, by 33 meV per atom.", "The remaining notes are on the crystal's structure and ground state.", "The magnetic order is undecided, since the states that were compared may fill their orbitals differently.", "Against the structure on which the magnetic orders were first compared, the lowest one's relaxation strains the crystal by up to 1.5%."]}, "run_times": {"this_property": ["HSE06 single point with band energies, 2 runs (30 atoms, 16 k-points, bands at 2 k-points, spin-polarised): 3.6 to 13 min each on 32 vCPUs (AMD EPYC).", "PBEsol+U single point, 7 runs (30 atoms, 4 k-points, spin-polarised): 11 s to 8.9 min each on 4 vCPUs, summing to 25 min.", "PBEsol+U search for the lowest filling of the orbitals (30 atoms, 4 k-points, spin-polarised, light settings): 16 min on 4 vCPUs (Intel Xeon 6975P-C).", "Together these used 12 vCPU-hours."]}}